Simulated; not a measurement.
{"formula": "Li6Ho(BO3)3", "space_group": "P2_1/c", "property": "point defect", "of": {"defect": "Mg on Ho's site"}, "method": {"name": "HSE06 supercell at one k-point, with the atoms held where r²SCAN left them after a search in PBEsol, and corrected for its size", "program": "VASP 6.6.1, with our DFT code for the band gap and the permittivities, and pydefect 0.10.1 for the correction", "known_error": "Only two deep acceptors' levels were checked, which were 0.06 and 0.13 eV deeper than measured; it binds localised holes less deeply than our study in r²SCAN, by up to 2 eV in the widest gaps."}, "notes": ["Charges from +1 to −1 were calculated, in a supercell of 228 atoms whose images lie 10.9 Å apart. There, at one mean-value k-point, away from Γ, VASP relaxed eight defect structures with PBEsol, and then, with r²SCAN, the best at each charge that the defect held. A relaxation stops, often at its first step in the second functional, once it is predicted to gain under 4 meV more in the first or 8 meV in the second, and that gain is counted. One that runs out of steps may have up to 50 meV left. The size correction (after Kumagai and Oba) uses a static permittivity of 6.9 to 9.0 by axis.", "Only the nearest neighbours are listed, so longer bonds may be left out.", "The remaining notes are on the crystal's structure and ground state.", "Ho is calculated as trivalent, with its 4f electrons held in the core, so their moment and levels are left out. Its PAW file is pslibrary's, regenerated with an added f projector that was set by agreement with VASP.", "The gap in r²SCAN is usually too narrow, but the 4f levels that are left out, above all Pr's and Tb's, can really lie inside a wide gap, and make the real one narrower still."], "caution": "Some of these results are doubtful; see the notes after them.", "structure": {"cell": {"a": 7.144, "b": 16.285, "c": 6.611, "beta": 105.28}, "sites": [["Li", "4e", 0.0459, 0.03, 0.1705], ["Li", "4e", 0.0609, 0.7049, 0.0457], ["Li", "4e", 0.1936, 0.5347, 0.0557], ["Li", "4e", 0.2154, 0.2058, 0.8657], ["Li", "4e", 0.3643, 0.0531, 0.9166], ["Li", "4e", 0.4291, 0.0037, 0.3236], ["Ho", "4e", 0.4194, 0.6903, 0.8475], ["B", "4e", 0.0599, 0.6155, 0.6892], ["B", "4e", 0.2147, 0.1213, 0.5001], ["B", "4e", 0.4145, 0.6354, 0.3381], ["O", "4e", 0.0363, 0.0884, 0.4141], ["O", "4e", 0.0782, 0.6987, 0.7292], ["O", "4e", 0.1076, 0.0788, 0.9241], ["O", "4e", 0.2237, 0.5685, 0.7711], ["O", "4e", 0.2409, 0.2032, 0.5581], ["O", "4e", 0.3526, 0.6854, 0.1648], ["O", "4e", 0.3818, 0.0744, 0.5401], ["O", "4e", 0.4104, 0.5525, 0.3238], ["O", "4e", 0.491, 0.674, 0.5289]], "relaxed_in": "r²SCAN", "starting_structure": "a measured one from the Crystallography Open Database"}, "values": {"host_band_gap_eV": 6.59, "stable_charges": [0, -1], "further_charges_may_be_stable": true, "transition_levels": [{"charges": "0/-1", "above_valence_band_eV": 0.82, "below_conduction_band_eV": 5.77}]}, "ground_state": {"method": "r²SCAN", "program": "our DFT code", "energy_above_hull_meV_per_atom": 2, "magnetic_order_without_4f_moments": "none"}, "notes_on_the_results": {"notes": ["VASP then ran HSE06 on two of the defect's structures and on the perfect cell, with the atoms held. Those are the states that were stable in r²SCAN or might become so, and the hybrid hasn't tested any other charge. The valence-band top is the perfect cell's highest level, moved by r²SCAN's step from its k-point to the true top, and the gap of 6.6 eV is HSE06's by our DFT code. The 4f electrons of Ho are held in the core, so any band edge, level or trapping that they would bring is left out.", "As the Fermi level rises through the gap, the defect's charge goes from 0 to −1. (0/−1) lies 0.82 eV above the valence-band top and 5.77 eV below the conduction-band bottom. No positive state was found to be stable in the gap (but no starting structure put a second hole into the first one's distortion).", "Counting from the valence-band top, the study from r²SCAN's energies, in the same gap, has (0/−1) at 1.85 eV. That study's energy at a charge of 0 isn't plain r²SCAN's, whose self-interaction tends to spread a carrier. The trapped hole's energy is taken from its orbital, as calculated in the same structure without that carrier.", "At a charge of −1, it has 7 O at 2.16 to 2.42 Å, where Ho had 8 O at 2.27 to 2.50 Å (of which 1 O is now 2.95 Å away). At a charge of 0, with one unpaired electron and 84% of the atoms' spin on two O, it has 6 O at 2.10 to 2.48 Å and 1 B at 2.52 Å, where Ho had 8 O at 2.27 to 2.50 Å (of which 2 O are now 2.66 to 3.02 Å away), and lies 0.3 Å off the site.", "With self-interaction taken out, the study in r²SCAN traps a hole 1.85 eV from the valence-band top, at a charge of 0. Methods can differ by half an eV or more on such a carrier, even on one structure.", "HSE06 often makes so wide a gap too narrow, by a few tenths of an eV or, in the widest, by over 2 eV, so levels may lie further from one edge or both than is given, and one just inside the true gap may be missed."]}, "run_times": {"this_property": ["Our DFT code, r²SCAN single point (76 atoms, 16 k-points): 13 s on 16 vCPUs (AMD EPYC).", "Our DFT code, HSE06 single point (76 atoms, 10 k-points): 3.0 min on 32 vCPUs (AMD EPYC).", "Our DFT code, r²SCAN single point with band energies (76 atoms, 24 k-points, bands at 4 k-points): 19 s on 16 vCPUs (AMD EPYC).", "Our DFT code, r²SCAN DFPT Γ-point phonons, permittivity and Born charges with their ground state (76 atoms, 16 k-points): 1.8 h on 16 vCPUs (AMD EPYC).", "pydefect, finite-size charge corrections, 19 runs: 3 to 5 s each on 4 vCPUs, summing to 75 s.", "Its runs, timed or not, include those on the perfect crystal, and the semilocal search for the defect's structures."]}}